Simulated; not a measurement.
{"formula": "AuV2O6", "space_group": "P-1", "property": "a calculation that gave no result", "of": {"calculation": "magnetocrystalline anisotropy", "settings": {"functional": "r2SCAN", "self-consistent": false}}, "method": {"name": "magnetocrystalline anisotropy, for the crystal as relaxed in r²SCAN+U (U = 1 eV on V)", "program": "dft"}, "notes": ["The remaining notes are on the crystal's structure and ground state.", "r²SCAN+U can choose the wrong magnetic order, or give one to a crystal that really has none."], "caution": "The crystal's structure or ground state is in some doubt; see the notes after the results.", "structure": {"cell": {"a": 3.641, "b": 5.15, "c": 6.761, "alpha": 79.6, "beta": 87.22, "gamma": 79.11}, "sites": [["Au", "1a", 0, 0, 0], ["V", "2i", 0.2207, 0.5481, 0.6759], ["O", "2i", 0.1342, 0.8537, 0.7367], ["O", "2i", 0.2632, 0.3219, 0.8875], ["O", "2i", 0.2635, 0.4851, 0.3954]], "relaxed_in": "r²SCAN+U (U = 1 eV on V)", "starting_structure": "a guess, made by putting other elements into another crystal's structure, and relaxing or resizing it with learned potentials"}, "ground_state": {"method": "r²SCAN+U", "program": "dft", "energy_above_hull_meV_per_atom": 51, "magnetic_order": "antiferromagnetic"}, "notes_on_the_results": {"notes": ["The anisotropy is not settled, since second variation couldn't be solved, and self-consistent runs alone aren't made for an order of so low a symmetry. The finest k-mesh has 72 points, with a smearing of 0.05 eV.", "The remaining notes are on the crystal's structure and ground state.", "The crystal has moments on Au, which has no U, and in our tests on such compounds the gap in r²SCAN+U was typically a third of HSE06's."]}, "run_times": {"this_calculation": ["r²SCAN single point with force-theorem magnetic anisotropy, stopped by an error (18 atoms, 72 k-points, spin-polarised): 58 s on 16 vCPUs (AMD EPYC).", "r²SCAN single point (18 atoms, 72 k-points, spin-polarised): 19 s on 16 vCPUs (AMD EPYC).", "pymatgen, Ewald sums of magnetic dipoles: 1 s on 4 vCPUs (AMD EPYC).", "Together these used 21 vCPU-minutes."]}}